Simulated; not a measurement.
{"formula": "CeIr2", "space_group": "Fd-3m", "property": "a structure, formation energy and energy above competing phases from up to four learned potentials", "method": {"name": "a look by learned potentials, starting from the crystal as relaxed in r²SCAN", "program": "UPET 0.3.1; MACE 0.3.16; ASE 3.30", "run_in": "the learned potential PET-OMATPES", "as_run": ["Learned potentials relaxed the crystal again, with its symmetry kept, so the structure and all values here come from their relaxations and not from DFT's. They give no moments and no gap. This is PET-OMATPES's structure."], "in_general": "Up to four learned potentials, and not DFT, relax the crystal, its elements and its likeliest competing phases: PET-MAD 1.6 and PET-OMATPES, which learned r²SCAN, and PET-OMat and MACE-MPA-0, which learned PBE. The first that suits it gives the values. None has dispersion or tells magnetic orders apart. For nine in ten dense, nonmagnetic crystals, volume was within 1% of r²SCAN's, and energy above competing phases within 25 meV per atom. ASE relaxes each structure, and our own scripts compare their energies. A gas is taken as a solid, with a fixed correction to r²SCAN's gas in the potentials that learned that functional."}, "notes": ["potential | learned from | space group | volume (Å³ per atom) | formation energy (eV per atom) | height above the lowest mixture (meV per atom)", "PET-MAD is left out, since it didn't learn Ce soundly.", "Fixed settings of the potentials' relaxations of a crystal and its competing phases, unless a run says otherwise: BFGS moves the atoms and the cell together, in steps of up to 0.15 Å, until the forces are under 0.003 eV/Å or ten energies in a row lie within 0.04 meV per atom. It stops after 300 steps, or fewer in a cell of over 20 atoms, and has then settled only if its energy moved by under 2 meV per atom in the last fifth of those steps."], "values": {"volume_in_a_learned_potential_at_its_own_relaxed_structure_in_Å³_per_atom": 18.23, "formation_energy_in_a_learned_potential_at_its_own_relaxed_structures_in_eV_per_atom": -0.849, "energy_above_competing_phases_in_a_learned_potential_at_its_own_relaxed_structures_in_meV_per_atom": -106}, "structure": {"origin_choice": 2, "cell": {"a": 7.584}, "sites": [["Ce", "8a", 0.125, 0.125, 0.125], ["Ir", "16d", 0.5, 0.5, 0.5]], "relaxed_in": "r²SCAN", "starting_structure": "a calculated one from the Materials Project"}, "notes_on_the_results": {"notes": ["Learned potentials relaxed the crystal again, with its symmetry kept, so the structure and all values here come from their relaxations and not from DFT's. They give no moments and no gap. This is PET-OMATPES's structure.", "Relaxed CeIr₂: space group Fd-3m, 6 atoms in the primitive cell, 18.23 Å³ per atom, 15.92 g/cm³", "{\"group\": \"Fd-3m\", \"origin\": 2, \"cell\": {\"a\": 7.592}, \"sites\": [[\"Ce\", \"8a\", 0.125, 0.125, 0.125], [\"Ir\", \"16d\", 0.5, 0.5, 0.5]]}", "Neighbours: Ce has 12 Ir at 3.15 Å and 4 Ce at 3.29 Å. Ir has 6 Ir at 2.68 Å and 6 Ce at 3.15 Å [icosahedron].", "PET-OMATPES | r²SCAN | Fd-3m | 18.23 | −0.849 | −106", "PET-OMat | PBE | Fd-3m | 18.40 | −0.787 | −113", "MACE-MPA-0 | PBE | Fd-3m | 18.54 | −0.778 | −107", "Each potential's energies are on its own scale. It relaxed the elements too, and the listed phases that were likeliest to compete: 4 compounds of other formulas. In PET-OMATPES the energy above these competing phases is −106 meV per atom, which is the height above the mixture.", "In PET-OMATPES and PET-OMat, the lowest mixture is 67% CeIr₃ (from the Materials Project, space group P6_3/mmc) and 33% CeIr (structure by analogy, space group Cmcm), by atoms. In MACE-MPA-0, it is 67% CeIr₃ (from the Materials Project, space group R-3m) and 33% CeIr (structure by analogy, space group Cmcm), by atoms.", "Relaxing the crystal took 2 steps in PET-OMATPES (from PET-OMat's result), 3 steps in PET-OMat and 3 steps in MACE-MPA-0."]}, "run_times": {"this_calculation": ["The learned potentials MACE-MPA-0, PET-OMat and PET-OMATPES, relaxation in each, 8 runs: from 12 s (1 atom) to 41 s (24 atoms) on 4 vCPUs (AMD EPYC), summing to 3.9 min.", "The learned potentials MACE-MPA-0, PET-MAD, PET-OMat and PET-OMATPES, relaxation in each (1 atom): 22 s on 4 vCPUs (AMD EPYC).", "Together these used 17 vCPU-minutes."]}}